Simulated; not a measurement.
{"formula": "LiEu4B3N6", "space_group": "Im-3m", "property": "optical response and colour of a metal", "method": {"name": "r²SCAN", "program": "dft", "known_error": "In our tests on 21 metals, its reflectance near 633 nm missed the measured one by 4 percentage points in the median, but by 19 to 28 in copper, TiN and AuAl₂, and in an earlier test by 38 in VN."}, "notes": ["The spectrum is that of independent particles, without local fields or spin–orbit coupling. The free electrons' damping isn't calculated, but taken as 0.1 eV. The transitions between bands are smeared by 0.1 eV, and their lifetimes, which would smooth peaks and dips, are left out.", "A reflectance is a flat surface's at normal incidence, and the colour is that of its mirror reflection in daylight. They and ε are means over polarisations. The film is free-standing and has that mean ε, and the sunlight is AM1.5G. The sphere is far smaller than the wavelength, and a value for a range is a mean over photon energy. The dip is the lowest clear local minimum from 390 to 750 nm, and its place is only rough.", "These are the figures of the magnetic order that is given, and can change much with that order. The plasma energy and colour can be far off if the moments are false. r²SCAN misplaces the f levels of Eu, so the transitions from or to them are unreliable.", "The remaining notes are on the crystal's structure and ground state.", "r²SCAN can make the volume of a compound of divalent Eu 5% too small.", "r²SCAN can choose the wrong magnetic order in a metal."], "caution": "Some of these results are doubtful; see the notes after them.", "structure": {"cell": {"a": 7.323}, "sites": [["Li", "2a", 0, 0, 0], ["Eu", "8c", 0.25, 0.25, 0.25], ["B", "6b", 0, 0.5, 0.5], ["N", "12e", 0.3163, 0, 0]], "relaxed_in": "r²SCAN", "starting_structure": "a measured one from the Crystallography Open Database"}, "values": {"unscreened_plasma_energy_of_free_electrons_eV": null, "lowest_plasmon_eV": null, "interband_onset_eV": null, "reflectance_percent": {"450 nm": 10, "550 nm": 10, "633 nm": 15, "650 nm": 16}, "permittivity_at_633_nm": {"ε1": 2.1, "ε2": 2.9}, "dip_in_reflectance": {"wavelength_nm": 510, "reflectance_percent": 7}, "interband_ε2": {"0.5 eV": 14, "0.75 eV": 9.9, "1 eV": 6.9, "1.25 eV": 5.9, "1.5 eV": 5.0, "2 eV": 2.8, "3 eV": 0.61, "5 eV": 3.6}, "colour_CIELAB": {"L*": 39, "a*": 12, "b*": 4, "C*": 12}, "sunlight_absorbed_by_an_opaque_piece_percent": 79, "daylight_through_a_10_nm_film_percent": 81, "absorption_of_a_small_sphere_in_water_um2_per_um3": {"400 to 700 nm": 9.2, "700 to 1350 nm": 11}, "mean_interband_ε2_from_800_to_2500_nm": 7.8}, "ground_state": {"method": "r²SCAN", "program": "dft", "energy_above_hull_meV_per_atom": 0, "magnetic_order": "ferromagnetic"}, "notes_on_the_results": {"notes": ["In this method it is a semimetal, whose few free carriers depend on how the Fermi level is smeared. Their plasma energy comes out about 0.8 eV, which is too rough to count as a value, and the plasmon gets none either.", "Up to 8 eV, the mean ε₂ of the transitions between bands has a local peak of 4.0 at 5.4 eV. It is already over 1 at 0.3 eV, the lowest energy that is looked at, so no onset is given. But it falls under 1 higher up. Counting only energies below 5 eV, it stays there longest from 2.49 eV, and that stretch ends at 3.78 eV.", "Between 0.5 and 5 eV, a small sphere of it in water absorbs with its most prominent peak at 1.76 eV, where its cross-section for each volume is 16 μm² per μm³ and ε is 1.9 + 3.8i. By 5 eV that cross-section has risen further, to 24. The sphere's plasmon needs ε₁ near −3.5 and a small ε₂.", "The remaining notes are on the crystal's structure and ground state.", "r²SCAN puts europium's filled 4f states too high, which often closes a gap, and then makes its magnetic order unreliable. In that functional the crystal's electrons nearly fill whole bands, so the real one may well be a semiconductor."]}, "run_times": {"this_property": ["r²SCAN single point with independent-particle optics (14 atoms, 8×8×8 k-mesh, 109 empty bands, spin-polarised): 25 min on 4 vCPUs (AMD EPYC)."]}}